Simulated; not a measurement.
{"formula": "TiGe2O6", "space_group": "C2/c", "property": "infrared spectrum", "method": {"name": "r²SCAN, from the harmonic vibrations at Γ and the Born charges", "program": "dft", "known_error": "In our tests of r²SCAN on 200 measured infrared and Raman lines of 41 crystals, half of the frequencies were within 1.6% and nine in ten within 7%, soft ones worst, but no intensity was compared with a measurement."}, "notes": ["By symmetry, the optical modes are 13Ag + 14Bg, seen in Raman spectra alone; and 12Au + 12Bu, seen in infrared spectra alone.", "Only a few kinds of bond are examined in naming a mode's motion, so it may also stretch others.", "The lines are at their harmonic, transverse frequencies. Stability away from Γ wasn't calculated. Intensities are areas, averaged over directions and for a mole of the formula as it's written. A relative one has the largest as 100, and is null where symmetry forbids the line. Brackets give the direction of the field that is absorbed. Only the main shares of the kinetic energy are given.", "The remaining notes are on the crystal's structure and ground state.", "In a wide-gap oxide of Ti, V, Nb, Ta, Mo or W, the gap in r²SCAN is typically 0 to 15% below the measured edge of absorption, by our tests."], "caution": "Some of these results are doubtful; see the notes after them.", "structure": {"cell": {"a": 9.969, "b": 8.89, "c": 5.554, "beta": 109.84}, "sites": [["Ti", "4e", 0, 0.1019, 0.25], ["Ge", "8f", 0.2049, 0.4139, 0.2572], ["O", "8f", 0.1075, 0.0681, 0.6251], ["O", "8f", 0.1346, 0.5232, 0.4444], ["O", "8f", 0.1418, 0.23, 0.2448]], "relaxed_in": "r²SCAN", "starting_structure": "a calculated one from the Materials Project"}, "values": {"infrared_active_lines": 24, "strongest_line_cm-1": 671, "its_intensity_km_per_mol": 1770, "total_intensity_km_per_mol": 9156, "highest_polar_longitudinal_frequency_cm-1": 995, "lines": [{"frequency_cm-1": 63, "symmetry": "Bg", "relative_intensity": null, "raman_active": true, "kinetic_energy": "Ge 59%, O 38%"}, {"frequency_cm-1": 75, "symmetry": "Bu (⊥ b)", "relative_intensity": 0, "raman_active": false, "kinetic_energy": "O 86%"}, {"frequency_cm-1": 95, "symmetry": "Ag", "relative_intensity": null, "raman_active": true, "kinetic_energy": "Ge 60%, O 39%"}, {"frequency_cm-1": 133, "symmetry": "Ag", "relative_intensity": null, "raman_active": true, "kinetic_energy": "O 79%, Ge 21%"}, {"frequency_cm-1": 155, "symmetry": "Ag", "relative_intensity": null, "raman_active": true, "kinetic_energy": "Ge 62%, O 37%"}, {"frequency_cm-1": 165, "symmetry": "Bg", "relative_intensity": null, "raman_active": true, "kinetic_energy": "Ti 43%, Ge 29%, O 28%"}, {"frequency_cm-1": 170, "symmetry": "Bu (⊥ b)", "relative_intensity": 11, "raman_active": false, "kinetic_energy": "Ge 41%, O 39%, Ti 21%"}, {"frequency_cm-1": 173, "symmetry": "Au (∥ b)", "relative_intensity": 1, "raman_active": false, "kinetic_energy": "Ge 59%, O 23%, Ti 18%"}, {"frequency_cm-1": 193, "symmetry": "Ag", "relative_intensity": null, "raman_active": true, "kinetic_energy": "Ge 49%, Ti 35%, O 16%"}, {"frequency_cm-1": 193, "symmetry": "Bg", "relative_intensity": null, "raman_active": true, "kinetic_energy": "O 44%, Ge 42%"}, {"frequency_cm-1": 203, "symmetry": "Bu (⊥ b)", "relative_intensity": 10, "raman_active": false, "kinetic_energy": "Ge 41%, O 38%, Ti 21%"}, {"frequency_cm-1": 203, "symmetry": "Au (∥ b)", "relative_intensity": 3, "raman_active": false, "kinetic_energy": "O 90%"}, {"frequency_cm-1": 204, "symmetry": "Bu (⊥ b)", "relative_intensity": 4, "raman_active": false, "kinetic_energy": "O 67%, Ge 17%, Ti 16%"}, {"frequency_cm-1": 216, "symmetry": "Bg", "relative_intensity": null, "raman_active": true, "kinetic_energy": "O 66%, Ge 26%"}, {"frequency_cm-1": 242, "symmetry": "Bg", "relative_intensity": null, "raman_active": true, "kinetic_energy": "O 77%, Ge 19%"}, {"frequency_cm-1": 244, "symmetry": "Au (∥ b)", "relative_intensity": 0, "raman_active": false, "kinetic_energy": "O 94%"}, {"frequency_cm-1": 257, "symmetry": "Bu (⊥ b)", "relative_intensity": 7, "raman_active": false, "kinetic_energy": "O 95%"}, {"frequency_cm-1": 262, "symmetry": "Au (∥ b)", "relative_intensity": 1, "raman_active": false, "kinetic_energy": "Ge 57%, O 42%"}, {"frequency_cm-1": 264, "symmetry": "Bg", "relative_intensity": null, "raman_active": true, "kinetic_energy": "O 76%, Ti 21%"}, {"frequency_cm-1": 294, "symmetry": "Ag", "relative_intensity": null, "raman_active": true, "kinetic_energy": "O 91%"}, {"frequency_cm-1": 312, "symmetry": "Bg", "relative_intensity": null, "raman_active": true, "kinetic_energy": "O 66%, Ti 22%"}, {"frequency_cm-1": 315, "symmetry": "Au (∥ b)", "relative_intensity": 20, "raman_active": false, "kinetic_energy": "O 70%, Ge 28%"}, {"frequency_cm-1": 324, "symmetry": "Ag", "relative_intensity": null, "raman_active": true, "kinetic_energy": "O 85%"}, {"frequency_cm-1": 341, "symmetry": "Ag", "relative_intensity": null, "raman_active": true, "kinetic_energy": "O 79%"}, {"frequency_cm-1": 361, "symmetry": "Bu (⊥ b)", "relative_intensity": 45, "raman_active": false, "kinetic_energy": "O 66%, Ti 31%"}, {"frequency_cm-1": 391, "symmetry": "Au (∥ b)", "relative_intensity": 3, "raman_active": false, "kinetic_energy": "O 90%"}, {"frequency_cm-1": 416, "symmetry": "Bg", "relative_intensity": null, "raman_active": true, "kinetic_energy": "O 45%, Ti 39%, Ge 15%"}, {"frequency_cm-1": 422, "symmetry": "Au (∥ b)", "relative_intensity": 11, "raman_active": false, "kinetic_energy": "Ti 50%, O 33%, Ge 17%"}, {"frequency_cm-1": 428, "symmetry": "Ag", "relative_intensity": null, "raman_active": true, "kinetic_energy": "O 47%, Ti 31%, Ge 23%", "motion": "stretches Ti–O"}, {"frequency_cm-1": 430, "symmetry": "Bu (⊥ b)", "relative_intensity": 41, "raman_active": false, "kinetic_energy": "O 78%, Ti 19%", "motion": "stretches Ti–O"}, {"frequency_cm-1": 440, "symmetry": "Bg", "relative_intensity": null, "raman_active": true, "kinetic_energy": "O 67%, Ti 20%", "motion": "stretches Ti–O"}, {"frequency_cm-1": 490, "symmetry": "Ag", "relative_intensity": null, "raman_active": true, "kinetic_energy": "O 81%", "motion": "stretches Ti–O"}, {"frequency_cm-1": 493, "symmetry": "Bu (⊥ b)", "relative_intensity": 35, "raman_active": false, "kinetic_energy": "O 58%, Ge 34%"}, {"frequency_cm-1": 516, "symmetry": "Au (∥ b)", "relative_intensity": 57, "raman_active": false, "kinetic_energy": "O 91%", "motion": "stretches Ti–O"}, {"frequency_cm-1": 524, "symmetry": "Bg", "relative_intensity": null, "raman_active": true, "kinetic_energy": "O 62%, Ti 21%, Ge 16%"}, {"frequency_cm-1": 536, "symmetry": "Bu (⊥ b)", "relative_intensity": 2, "raman_active": false, "kinetic_energy": "Ti 39%, O 37%, Ge 24%"}, {"frequency_cm-1": 549, "symmetry": "Ag", "relative_intensity": null, "raman_active": true, "kinetic_energy": "O 75%, Ge 25%"}, {"frequency_cm-1": 550, "symmetry": "Bg", "relative_intensity": null, "raman_active": true, "kinetic_energy": "O 53%, Ge 46%"}, {"frequency_cm-1": 555, "symmetry": "Au (∥ b)", "relative_intensity": 1, "raman_active": false, "kinetic_energy": "O 57%, Ge 43%", "motion": "stretches Ge–O"}, {"frequency_cm-1": 671, "symmetry": "Bu (⊥ b)", "relative_intensity": 100, "raman_active": false, "kinetic_energy": "O 88%", "motion": "stretches Ge–O"}, {"frequency_cm-1": 689, "symmetry": "Au (∥ b)", "relative_intensity": 0, "raman_active": false, "kinetic_energy": "O 87%", "motion": "stretches Ge–O"}, {"frequency_cm-1": 744, "symmetry": "Bg", "relative_intensity": null, "raman_active": true, "kinetic_energy": "O 90%", "motion": "stretches Ge–O"}, {"frequency_cm-1": 763, "symmetry": "Ag", "relative_intensity": null, "raman_active": true, "kinetic_energy": "O 91%", "motion": "stretches Ge–O"}, {"frequency_cm-1": 788, "symmetry": "Bg", "relative_intensity": null, "raman_active": true, "kinetic_energy": "O 92%", "motion": "stretches Ge–O and Ti–O"}, {"frequency_cm-1": 839, "symmetry": "Bu (⊥ b)", "relative_intensity": 32, "raman_active": false, "kinetic_energy": "O 93%", "motion": "stretches Ge–O and Ti–O"}, {"frequency_cm-1": 860, "symmetry": "Au (∥ b)", "relative_intensity": 82, "raman_active": false, "kinetic_energy": "O 93%", "motion": "stretches Ge–O and Ti–O"}, {"frequency_cm-1": 883, "symmetry": "Bu (⊥ b)", "relative_intensity": 48, "raman_active": false, "kinetic_energy": "O 89%", "motion": "stretches Ge–O"}, {"frequency_cm-1": 886, "symmetry": "Ag", "relative_intensity": null, "raman_active": true, "kinetic_energy": "O 89%", "motion": "stretches Ge–O"}, {"frequency_cm-1": 921, "symmetry": "Ag", "relative_intensity": null, "raman_active": true, "kinetic_energy": "O 93%", "motion": "stretches Ge–O and Ti–O"}, {"frequency_cm-1": 976, "symmetry": "Au (∥ b)", "relative_intensity": 1, "raman_active": false, "kinetic_energy": "O 96%", "motion": "stretches Ge–O"}, {"frequency_cm-1": 981, "symmetry": "Bg", "relative_intensity": null, "raman_active": true, "kinetic_energy": "O 95%", "motion": "stretches Ge–O"}]}, "ground_state": {"method": "r²SCAN", "program": "dft", "energy_above_hull_meV_per_atom": 51, "magnetic_order": "none"}, "notes_on_the_results": {"notes": ["The second strongest line, at 860 cm⁻¹, is 82% as strong as the strongest, so a small error could make them change places.", "The Born charges, as means over directions and each element's atoms, are 4.98 for Ti, 3.83 for Ge and −2.10 for O. A line's dipole needn't follow from the mean Born charges, since their principal values run from 3.05 to 4.68 for Ge and from −4.56 to −0.99 for O.", "The remaining notes are on the crystal's structure and ground state.", "The crystal's relaxation moved far from the starting structure."]}, "run_times": {"this_property": ["r²SCAN DFPT Γ-point phonons, permittivity and Born charges with their ground state (18 atoms, 36 k-points, further k-points of its own for the field's response): 60 s on 16 vCPUs (Intel Xeon)."]}}